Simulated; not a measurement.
{"formula": "Co2Pt", "space_group": "C2/m", "property": "Bader charges", "method": {"name": "r²SCAN, with Bader's analysis of the density", "program": "our DFT code", "known_error": "In our tests on over 100 crystals, our DFT code's and VASP's mean charges of an element differed by 0.01 e in the median, and by about 0.3 e at most, in perchlorates, where our DFT code's match a calculation with all the electrons."}, "notes": ["Sites are numbered by element in the order of the structure's list, and are given only where an element's atoms differ by 0.05 e or more.", "A Bader charge is not an oxidation state: in a salt it's usually smaller, and in an alloy it also counts how the atoms share the space.", "Our own script averages the atoms' charges, and gives any maximum of the density on a bond between two like atoms of a non-metal or metalloid to those atoms.", "Electrons between the atoms, as in an electride, count as an atom's unless the density has a maximum there.", "The values leave out spin–orbit coupling.", "The remaining notes are on the crystal's structure and ground state.", "r²SCAN puts the magnetic metals Cr, Fe and Co too low in energy beside many of their compounds, so one that has been made can seem unstable, most of all where that element is among its competing phases.", "r²SCAN can give a metal moments that are too large, or that the real one lacks, and can choose the wrong order."], "values": {"mean_charges_e": {"Co": 0.39, "Pt": -0.78}, "charges_of_unlike_sites_e": {"Co1": 0.3, "Co2": 0.46, "Co3": 0.41}, "mean_basin_volumes_Å3": {"Co": 10.4, "Pt": 17.1}}, "structure": {"cell": {"a": 8.197, "b": 3.702, "c": 5.22, "beta": 107.31}, "sites": [["Co", "2a", 0, 0, 0], ["Co", "2c", 0, 0, 0.5], ["Co", "4i", 0.3314, 0, 0.1619], ["Pt", "4i", 0.3398, 0, 0.6778]], "relaxed_in": "r²SCAN", "starting_structure": "a calculated one from the Alexandria database"}, "ground_state": {"method": "r²SCAN", "program": "our DFT code", "energy_above_hull_meV_per_atom": 47, "magnetic_order": "ferromagnetic"}, "notes_on_the_results": {"notes": ["The remaining notes are on the crystal's structure and ground state.", "Another structure of this formula, one from Alexandria in space group Pnma, lies 6 meV per atom below the crystal."]}, "run_times": {"this_property": ["Our DFT code, r²SCAN single point with Bader charges (6 atoms, 1,280 k-points, spin-polarised): 4.7 min on 16 vCPUs (AMD EPYC)."]}}